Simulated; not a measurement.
{"formula": "MnCl2·2H2O", "space_group": "C2/m", "property": "quasiparticle band gap", "method": {"name": "G₀W₀ from r²SCAN, without phonons or spin–orbit coupling, but for the values that name the coupling", "program": "VASP 6.6.1", "known_error": "In our tests on 16 magnetic insulators of 3d metals, G₀W₀ from r²SCAN missed the measured gap, mostly an optical one, by 0.35 eV on average and by 1.1 at worst, and was usually too narrow."}, "notes": ["The d orbitals of Mn are filled as in the ground state, but neither r²SCAN nor G₀W₀ has a U.", "Whether the gap is direct is judged in the zone of the magnetic cell, which is twice as large as the crystal's primitive cell and folds its bands.", "Excitations within a partly filled d shell can absorb light far below this gap.", "VASP gives the quasiparticle levels, in the ground state's magnetic order, and our own scripts extrapolate them in k-points and basis and interpolate them between k-points.", "The remaining notes are on the crystal's structure and ground state.", "r²SCAN+U+rVV10 can choose the wrong magnetic order, or give one to a crystal that really has none."], "caution": "Some of these results are doubtful; see the notes after them.", "values": {"band_gap_eV": 6.42, "gap_type": "indirect, but nearly direct", "least_direct_gap_eV": 6.47, "numerical_error_eV": 0.19, "band_gap_with_spin_orbit_eV": 6.42, "band_gap_in_r²SCAN_eV": 3.73, "quasiparticle_weight_at_valence_top": 0.79, "quasiparticle_weight_at_conduction_bottom": 0.85}, "structure": {"cell": {"a": 7.232, "b": 8.659, "c": 3.666, "beta": 97.5}, "sites": [["Mn", "2a", 0, 0, 0], ["O", "4g", 0, 0.2457, 0], ["H", "8j", 0.0825, 0.3126, 0.1608], ["Cl", "4i", 0.2478, 0, 0.5517]], "relaxed_in": "r²SCAN+U+rVV10 (U = 1.7 eV on Mn)", "starting_structure": "a measured one from the Crystallography Open Database"}, "ground_state": {"method": "r²SCAN+U+rVV10", "program": "our DFT code", "energy_above_hull_meV_per_atom": 0, "band_gap_eV": 4.53, "magnetic_order": "antiferromagnetic"}, "notes_on_the_results": {"notes": ["Other k-points, in another valley or along a flat band, lie so near an edge in energy that whether the gap is direct is too close to tell.", "By their charge within the atoms' spheres, at the nearest k-points that were calculated, the states at the top are 52% Mn d and 33% Cl p, and those at the bottom 13% Cl s. At the bottom, most of the charge lies between the spheres. At the k-points that were calculated, the lowest empty level with 35% or more of its charge in d orbitals lies 0.79 eV above the bottom. It has 77% in them, with most on Mn. In r²SCAN a d level is the lowest. In these runs r²SCAN's own gap is 3.73 eV, and these two states lie 4.16 eV apart in it. The electrons' permittivity ε∞, in the RPA on r²SCAN's orbitals, is 2.6 on the finest mesh. The quasiparticles' weights Z are 0.79 at the top and 0.85 at the bottom.", "Convergence: meshes of 3 and 8 k-points, with the screening and the empty bands cut off at 100 eV, put the two edge states 6.24 eV apart. Extrapolating the mesh changes that by +0.01 eV, and extrapolating the basis by +0.17 eV. These steps are numerical, and only their sum is G₀W₀'s gap. The basis's effect was found on a coarse mesh, in the chemical cell with parallel spins, with cutoffs of up to 400 eV, and carried to these states by a fit on their orbitals. The gap's numerical error is about ±0.19 eV, mostly from the basis.", "With spin–orbit coupling and the spins along c, the gap is 6.42 eV and the lowest empty d level lies 0.79 eV above the bottom. The shifts are those of like states in self-consistent r²SCAN+U, at the edges' k-points and others near them in energy. That run has a U of 4 eV, starts from the collinear filling of the d orbitals, and tries no other."]}, "run_times": {"this_property": ["Our DFT code, r²SCAN+U+rVV10 single point with band energies (18 atoms, 192 k-points, bands at 1 k-point, spin-polarised): 13 s on 16 vCPUs (Intel Xeon)."]}}